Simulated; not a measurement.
{"formula": "NaSbF6", "space_group": "Fm-3m", "property": "band gap under pressure", "method": {"name": "r²SCAN, from cells of slightly less and more volume with the shape and atoms relaxed, at 0 K", "program": "dft", "known_error": "In our tests of r²SCAN on nine mostly stiff crystals without moments, the gap's dE/d ln V was on average 1.0 eV from the measured one and its dE/dP 7 meV per GPa, though a soft crystal's error per GPa can be many times that."}, "notes": ["The slopes leave out spin–orbit coupling, which can change them.", "The remaining notes are on the crystal's structure and ground state.", "A real form can lie above another if it is made at high pressure or temperature. DFT can also misrank two forms, as r²SCAN puts rutile above anatase, and hcp Co above bcc.", "The gap of a halide in r²SCAN is typically 25 to 35% too narrow, by our tests."], "caution": "The crystal's structure or ground state is in some doubt; see the notes after the results.", "structure": {"cell": {"a": 8.315}, "sites": [["Na", "4a", 0, 0, 0], ["Sb", "4b", 0.5, 0.5, 0.5], ["F", "24e", 0.2726, 0, 0]], "relaxed_in": "r²SCAN", "starting_structure": "a calculated one from the Materials Project"}, "values": {"gap_slope_with_pressure_meV_per_GPa": 57.2, "gap_slope_with_log_volume_eV": -1.45, "least_direct_gap_slope_with_log_volume_eV": -1.45, "hydrostatic_bulk_modulus_GPa": 25.4}, "ground_state": {"method": "r²SCAN", "program": "dft", "energy_above_hull_meV_per_atom": 7, "band_gap_eV": 6.26, "band_gap_with_spin_orbit_eV": 6.25, "magnetic_order": "none"}, "notes_on_the_results": {"notes": ["With 2% less and more volume (steps of 0.02 in ln V), and the shape and atoms relaxed, the pressure changes by +0.55 and −0.47 GPa, which is a bulk modulus of 25.4 GPa.", "The r²SCAN gap changes by +32 meV when squeezed and by −26 meV when stretched, so dE/d ln V is −1.45 eV and dE/dP is 57.2 meV per GPa.", "The gap stays direct, so the least direct gap has nearly the same slope.", "The remaining notes are on the crystal's structure and ground state.", "The crystal lies 7 meV per atom above another structure of this formula, one built by analogy with a form of NaBiF₆, in space group R-3."]}, "run_times": {"this_property": ["r²SCAN relaxation in a fixed cell, 3 runs (8 atoms, 7×7×7 k-mesh): from 8 s (2 steps) to 12 s (3 steps) on 4 vCPUs (AMD EPYC), summing to 31 s.", "r²SCAN single point with band energies, 3 runs (8 atoms, 4×4×4 k-mesh, bands at 22 k-points): 7 to 8 s each on 4 vCPUs (AMD EPYC), summing to 23 s.", "Together these used 3.6 vCPU-minutes."]}}